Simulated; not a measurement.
{"material": "amorphous SiO₂/largely crystalline HfO₂ with an oxide layer of 75% Ti and 25% W", "family": "dipole layers between amorphous silica and largely crystalline hafnia", "design": {"dopant": "W", "codopant": "Ti", "share": 75}, "added_cations_1e14_per_cm2": {"Ti": 5.44, "W": 1.81}, "method": "Learned potentials made this structure. NEP89 quenched the two films, and PET-MAD relaxed them, and then, with every mass set to 25 u, melted the middle of the stack at 5000 K, held it at 3200 K for 4.5 ps, cooled it to 1400 K in 9 ps and then to 100 K, and relaxed it. r²SCAN at 500 eV (PAW, Γ point, dipole correction) then relaxed it for up to 12 steps, towards 0.12 eV/Å. Atoms tagged 0 stayed where the potentials put them, and those tagged 2 moved as one body. The undoped stacks' and crystalline oxides' values were calculated beforehand in the DFT code, with the same PAW files. A threshold shift is the vacuum step of a blank, which is the same stack with a layer of HfO₂, less this stack's.", "check_against_measurements": "This method missed its check: for six elements, differences between mean shifts were 0.32 V off, where 0.25 was allowed and predicting no change gives 0.44. That supports a large change's direction, and not its size. The other quantities are unchecked. Measured with Ti alone, in other stacks: about +0.25 V for 1 nm of its oxide (Maeng et al., Applied Physics Letters 96, 082905, 2010). No measured shift was compared for W.", "limits": "There is no silicon channel, gate metal or fixed charge, and the layer was put at the interface by hand. The potentials have no explicit long-range electrostatics. PET-MAD's energies favour large dipoles more than r²SCAN's do, so it probably exaggerates differences between layers. The slab's free faces can set its gap. The melt's height is fixed by an assumed volume for each oxide, which the added thickness mostly repeats.", "note": "This is one small glass. Its step scatters from glass to glass by 0.6 to 1.2 V, depending on the layer, so only the mean of many is a prediction. A state's shares are as the DFT code divides it among the atoms, and another division would give other shares.", "zero_of_the_shifts": "The blank only adds HfO₂ to HfO₂, which should shift nothing, yet its vacuum step lies 0.26 ± 0.05 V from that of the stack with no layer, for an unknown cause. So the zero of these shifts is unsure by about that much, and those from the blank were mostly more negative than the measured ones. This layer's mean shift is negative from the blank and positive from the stack with no layer, so the calculation doesn't show which way it moves a threshold.", "threshold_shift_of_all_cells_V": {"mean": -0.244, "standard_error": 0.078, "cells": 125, "mean_from_the_stack_with_no_layer": 0.011}, "r2SCAN": {"vacuum_step_hafnia_less_silica_eV": -1.459, "slab_gap_eV": 2.711, "highest_filled_state_shares": {"O": 0.95, "Si": 0.03, "Hf": 0.0, "Ti": 0.01, "W": 0.0}, "lowest_empty_state_shares": {"O": 0.36, "Si": 0.0, "Hf": 0.03, "Ti": 0.05, "W": 0.56}, "threshold_shift_V": -0.085, "largest_force_left_eV_per_angstrom": 0.113, "dopants": {"Ti": {"effective_coordination_number": 4.13, "oxygen_bond_angstrom": 1.878, "share_of_its_oxygens_on_Si": 0.42, "share_of_its_oxygens_on_Hf": 0.46}, "W": {"effective_coordination_number": 4.92, "oxygen_bond_angstrom": 1.865, "share_of_its_oxygens_on_Si": 0.0, "share_of_its_oxygens_on_Hf": 1.0}}, "Si_O_Si_bridges": 41, "oxygens_on_one_Si": 14, "O_O_bonds": 0}, "structure_from_the_learned_potentials": {"cell_angstrom": [10.5, 10.5, 29.0], "elements": "O Si Si Si O O O Si O O O O O O O Si O O Si Si O O Si O O Si O O Si O Si O Si O Si O O O Si O O O O O Si Si O O O Si O O O O Si O O Si O O O O O Si O Si O Si Si Si O O O O O Hf O Hf O O Hf Hf Hf Hf Hf O O O Hf O O O O Hf O Hf O O O O O O O O O O O O O Hf O Hf Hf O Hf Hf O O O O Hf Hf O O O Hf O O Hf O Hf Hf Hf O O O Hf O O O O Hf O O O O Ti O O O O O W O Ti O O O O W O Ti O O Ti O O Ti O Ti", "tags": "11101010011010101100010010001110100001111110111101101010100001010011101011112111111121212122222122121222122212212221111121112221112222112212212111111111111111111111111111", "positions_angstrom": [[6.293, 3.573, 15.842], [7.514, 9.488, 10.088], [4.272, 6.358, 12.188], [6.634, 8.382, 7.269], [1.237, 8.987, 12.822], [3.826, 2.789, 8.584], [8.073, 0.461, 10.522], [9.465, 2.589, 8.036], [0.504, 2.255, 7.573], [1.04, 10.0, 15.63], [1.65, 3.388, 10.143], [0.215, 10.23, 7.53], [6.401, 9.103, 11.151], [9.564, 5.928, 5.849], [5.315, 1.969, 12.999], [0.152, 10.073, 5.895], [0.112, 4.018, 11.896], [7.652, 5.643, 10.788], [8.408, 1.641, 5.6], [4.251, 2.934, 7.044], [5.741, 6.997, 7.271], [4.264, 10.168, 12.131], [5.97, 5.375, 7.192], [7.142, 5.053, 6.128], [8.847, 8.598, 9.987], [5.689, 0.572, 5.862], [8.088, 7.968, 6.725], [10.138, 7.206, 8.16], [0.224, 2.874, 10.794], [5.038, 5.659, 10.918], [6.311, 4.873, 10.277], [8.391, 1.663, 7.234], [2.819, 2.324, 9.78], [6.766, 9.087, 8.711], [2.854, 0.858, 5.907], [1.548, 0.157, 5.235], [4.211, 0.313, 5.192], [1.732, 1.04, 9.653], [10.118, 7.693, 9.698], [7.914, 2.239, 12.526], [6.305, 3.381, 10.888], [1.085, 6.091, 13.324], [8.129, 7.607, 12.57], [4.683, 4.481, 6.745], [7.637, 3.709, 16.689], [5.491, 9.168, 12.476], [6.361, 9.695, 13.721], [9.557, 2.722, 9.647], [3.076, 2.492, 5.982], [6.471, 3.011, 12.483], [10.013, 6.588, 11.003], [6.43, 4.784, 8.627], [1.023, 8.279, 10.168], [9.149, 4.119, 7.64], [8.615, 6.251, 11.909], [2.651, 0.53, 7.518], [5.058, 7.647, 12.754], [9.586, 7.378, 6.626], [9.504, 0.503, 5.201], [8.792, 3.213, 5.201], [6.974, 1.133, 5.011], [3.783, 1.995, 10.985], [6.045, 9.573, 6.356], [4.01, 1.252, 12.388], [5.433, 1.809, 6.898], [8.686, 4.574, 6.146], [10.357, 1.523, 11.631], [8.813, 1.035, 11.893], [0.054, 4.813, 13.274], [1.196, 0.878, 8.152], [9.043, 10.376, 12.984], [10.424, 8.464, 5.729], [8.439, 2.491, 20.343], [2.606, 6.941, 15.903], [10.219, 2.831, 18.393], [8.262, 6.444, 18.717], [10.195, 1.239, 22.174], [3.114, 3.68, 19.846], [4.984, 7.877, 20.33], [1.582, 5.089, 20.016], [2.824, 8.943, 16.471], [10.295, 4.152, 19.938], [10.2, 9.182, 19.817], [6.498, 9.336, 19.954], [6.695, 5.018, 23.562], [0.95, 8.211, 17.435], [4.946, 8.97, 23.927], [3.016, 2.338, 18.416], [4.947, 7.602, 22.456], [8.529, 10.38, 20.088], [3.191, 3.767, 21.976], [6.695, 6.486, 22.168], [10.198, 3.767, 21.979], [10.195, 5.016, 23.565], [3.193, 1.238, 22.171], [8.625, 1.328, 18.664], [4.942, 3.72, 23.927], [1.448, 8.966, 23.928], [7.052, 0.028, 18.098], [10.194, 6.486, 22.172], [4.866, 10.391, 19.914], [1.447, 3.72, 23.939], [1.444, 0.909, 23.989], [8.445, 0.913, 23.988], [3.519, 5.24, 18.54], [8.441, 6.164, 23.986], [6.702, 3.765, 21.979], [4.946, 0.911, 23.981], [6.276, 5.525, 19.085], [4.946, 2.352, 22.455], [6.702, 9.015, 21.973], [8.173, 8.941, 13.97], [1.444, 7.601, 22.454], [1.444, 6.163, 23.986], [8.446, 7.603, 22.454], [1.671, 6.361, 18.392], [4.988, 2.978, 20.327], [9.039, 8.306, 17.869], [1.388, 2.577, 20.328], [1.407, 7.838, 20.148], [10.195, 10.263, 23.559], [3.18, 9.302, 19.81], [0.596, 4.032, 14.59], [3.486, 4.161, 15.5], [3.197, 6.487, 22.172], [6.697, 10.266, 23.558], [10.197, 9.016, 21.972], [8.451, 7.815, 20.322], [6.794, 3.778, 19.905], [7.175, 7.914, 15.602], [1.444, 2.354, 22.463], [8.447, 2.356, 22.461], [3.194, 10.263, 23.558], [8.45, 3.721, 23.938], [10.206, 5.946, 18.721], [3.389, 7.868, 18.243], [3.194, 5.015, 23.563], [6.699, 1.237, 22.168], [1.359, 10.425, 19.987], [4.947, 6.163, 23.989], [8.448, 8.97, 23.929], [4.932, 6.501, 18.003], [3.194, 9.015, 21.971], [5.306, 6.07, 16.146], [6.273, 4.349, 13.358], [1.208, 1.925, 16.599], [1.909, 10.264, 13.902], [9.796, 8.084, 15.125], [10.177, 0.091, 18.027], [8.446, 5.01, 20.166], [8.386, 10.066, 15.958], [2.636, 1.323, 13.255], [6.741, 9.182, 16.768], [9.028, 5.349, 13.197], [1.587, 1.331, 18.467], [5.018, 9.398, 16.495], [2.689, 10.324, 17.94], [8.076, 5.205, 17.112], [3.287, 9.489, 14.598], [10.076, 9.127, 16.523], [7.28, 2.86, 18.109], [0.235, 3.339, 16.433], [1.246, 4.946, 16.852], [3.859, 5.513, 13.517], [2.241, 5.365, 15.08], [8.927, 2.904, 16.105], [6.54, 7.984, 18.226], [1.302, 7.479, 11.851], [2.923, 6.927, 11.489], [5.164, 4.706, 14.918]]}, "structure_after_r2SCAN": {"cell_angstrom": [10.5, 10.5, 29.0], "elements": "O Si Si Si O O O Si O O O O O O O Si O O Si Si O O Si O O Si O O Si O Si O Si O Si O O O Si O O O O O Si Si O O O Si O O O O Si O O Si O O O O O Si O Si O Si Si Si O O O O O Hf O Hf O O Hf Hf Hf Hf Hf O O O Hf O O O O Hf O Hf O O O O O O O O O O O O O Hf O Hf Hf O Hf Hf O O O O Hf Hf O O O Hf O O Hf O Hf Hf Hf O O O Hf O O O O Hf O O O O Ti O O O O O W O Ti O O O O W O Ti O O Ti O O Ti O Ti", "tags": "11101010011010101100010010001110100001111110111101101010100001010011101011112111111121212122222122121222122212212221111121112221112222112212212111111111111111111111111111", "positions_angstrom": [[6.444, 3.182, 15.743], [7.516, 9.369, 10.108], [4.343, 6.186, 12.2], [6.634, 8.382, 7.269], [1.445, 8.777, 12.846], [3.826, 2.789, 8.584], [8.06, 0.328, 10.592], [9.465, 2.589, 8.036], [0.504, 2.255, 7.573], [1.245, 9.537, 15.596], [1.694, 3.327, 10.242], [0.215, 10.23, 7.53], [6.391, 8.897, 11.124], [9.564, 5.928, 5.849], [5.401, 1.827, 12.947], [0.152, 10.073, 5.895], [-0.035, 3.867, 11.878], [7.767, 5.453, 10.79], [8.408, 1.641, 5.6], [4.251, 2.934, 7.044], [5.741, 6.997, 7.271], [4.325, 10.016, 12.151], [5.97, 5.375, 7.192], [7.142, 5.053, 6.128], [8.862, 8.5, 10.0], [5.689, 0.572, 5.862], [8.088, 7.968, 6.725], [10.138, 7.206, 8.16], [0.238, 2.754, 10.781], [5.154, 5.516, 10.958], [6.4, 4.745, 10.271], [8.391, 1.663, 7.234], [2.852, 2.275, 9.795], [6.766, 9.087, 8.711], [2.854, 0.858, 5.907], [1.548, 0.157, 5.235], [4.211, 0.313, 5.192], [1.733, 1.018, 9.649], [10.15, 7.624, 9.712], [8.008, 2.094, 12.548], [6.399, 3.233, 10.844], [1.211, 5.857, 13.209], [8.17, 7.498, 12.478], [4.683, 4.481, 6.745], [7.818, 3.235, 16.561], [5.543, 8.99, 12.488], [6.471, 9.521, 13.692], [9.566, 2.652, 9.64], [3.076, 2.492, 5.982], [6.571, 2.853, 12.438], [10.081, 6.478, 10.978], [6.43, 4.784, 8.627], [1.068, 8.188, 10.182], [9.149, 4.119, 7.64], [8.699, 6.124, 11.898], [2.651, 0.53, 7.518], [5.071, 7.487, 12.813], [9.586, 7.378, 6.626], [9.504, 0.503, 5.201], [8.792, 3.213, 5.201], [6.974, 1.133, 5.011], [3.821, 1.842, 10.966], [6.045, 9.573, 6.356], [4.08, 1.109, 12.373], [5.433, 1.809, 6.898], [8.686, 4.574, 6.146], [10.416, 1.368, 11.567], [8.892, 0.887, 11.908], [0.096, 4.663, 13.246], [1.196, 0.878, 8.152], [9.178, 10.235, 12.991], [10.424, 8.464, 5.729], [8.613, 1.916, 20.227], [2.7, 6.559, 15.746], [10.369, 2.355, 18.258], [8.437, 5.9, 18.635], [10.384, 0.651, 22.066], [3.303, 3.143, 19.736], [5.183, 7.265, 20.172], [1.752, 4.53, 19.933], [3.006, 8.482, 16.388], [10.466, 3.618, 19.841], [10.417, 8.651, 19.739], [6.715, 8.805, 19.867], [6.884, 4.43, 23.454], [1.084, 7.728, 17.394], [5.135, 8.382, 23.819], [3.181, 1.885, 18.238], [5.135, 7.014, 22.348], [8.739, 9.829, 19.973], [3.379, 3.179, 21.868], [6.884, 5.898, 22.06], [10.387, 3.179, 21.872], [10.383, 4.428, 23.457], [3.382, 0.65, 22.063], [8.801, 0.797, 18.537], [5.131, 3.132, 23.819], [1.636, 8.378, 23.82], [7.188, -0.465, 18.063], [10.383, 5.898, 22.064], [5.049, 9.811, 19.9], [1.636, 3.132, 23.831], [1.633, 0.321, 23.881], [8.634, 0.325, 23.88], [3.694, 4.74, 18.504], [8.63, 5.576, 23.878], [6.891, 3.177, 21.871], [5.135, 0.323, 23.873], [6.478, 4.955, 19.005], [5.134, 1.764, 22.348], [6.891, 8.427, 21.865], [8.288, 8.782, 13.913], [1.633, 7.013, 22.346], [1.632, 5.575, 23.878], [8.634, 7.015, 22.346], [1.829, 5.838, 18.32], [5.167, 2.411, 20.213], [9.144, 7.776, 17.681], [1.581, 2.003, 20.19], [1.596, 7.288, 20.094], [10.384, 9.675, 23.452], [3.341, 8.78, 19.733], [0.684, 3.819, 14.504], [3.631, 3.78, 15.364], [3.385, 5.899, 22.064], [6.886, 9.678, 23.45], [10.386, 8.428, 21.864], [8.626, 7.273, 20.219], [6.976, 3.207, 19.794], [7.294, 7.546, 15.41], [1.633, 1.766, 22.355], [8.636, 1.768, 22.353], [3.383, 9.675, 23.45], [8.639, 3.133, 23.83], [10.377, 5.453, 18.685], [3.497, 7.366, 18.168], [3.383, 4.427, 23.455], [6.887, 0.649, 22.061], [1.531, 9.88, 19.918], [5.135, 5.575, 23.881], [8.637, 8.382, 23.822], [5.095, 6.049, 18.099], [3.383, 8.427, 21.863], [5.428, 5.698, 16.196], [6.399, 4.187, 13.327], [1.358, 1.486, 16.453], [2.149, 10.027, 13.941], [9.94, 7.771, 14.957], [10.377, -0.394, 17.927], [8.622, 4.446, 20.076], [8.544, 9.679, 15.942], [2.752, 1.157, 13.307], [6.93, 8.667, 16.72], [9.117, 5.319, 13.254], [1.774, 0.852, 18.333], [5.195, 8.87, 16.539], [2.877, 9.847, 17.887], [8.296, 4.713, 17.002], [3.543, 9.258, 14.617], [10.249, 8.666, 16.45], [7.481, 2.351, 17.963], [0.394, 2.918, 16.322], [1.425, 4.478, 16.797], [3.938, 5.27, 13.484], [2.4, 5.0, 14.908], [9.102, 2.45, 15.939], [6.758, 7.449, 18.152], [1.41, 7.314, 11.813], [3.019, 6.737, 11.428], [5.318, 4.386, 14.91]]}, "run_times": ["melt and quench of 2 cells with the learned potential PET-MAD, 64 runs (170 atoms): 3,708 to 6,446 s each on 4 vCPUs (AMD EPYC).", "r²SCAN relaxation, 128 runs (170 atoms): 111 to 1,023 s each on 16 vCPUs (AMD EPYC, Intel Xeon).", "HSE06 single point, 4 runs (170 atoms): 633 to 946 s each on 16 vCPUs (AMD EPYC, Intel Xeon)."]}